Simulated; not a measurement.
{"series": "the reactions of one bond (at Zr6–O191, one of the stack's own Zr–O bonds) in a stack of amorphous ZrO₂ on amorphous SiO₂, by the reagent", "what_changes": "the reagent", "about": "These values are gathered from the members' own records, and the series may have further members that aren't given here. A pair of members is compared in the methods that have both. The methods disagree on it if two put it in opposite orders, each by more than any stated margin, and it's otherwise too close to tell if one is within that margin. Signs are counted likewise. A percentage is null where the mean size is within the margin. Agreement between methods doesn't show that they're right.", "quantities": [{"quantity": "the barrier from the start, in eV", "methods_and_checks": ["Plane-wave PAW DFT, with waves that fade out about a cutoff of 510 eV and end at 561, the one k-point (¼, ¼, ¼) and 0.01 eV of Gaussian smearing. A learned potential proposed each route, and r²SCAN and HSE06 each relaxed its ends and its elastic band, unless a member's note says otherwise. The other hybrids are single points on HSE06's path, and the other functionals on r²SCAN's. Each member has its own lowest route, so the partner atoms can differ, as well as what the series changes. A route has a start and an end. Each is this route's own local minimum, with the reactants or the products side by side, and their lowest form can lie well under it. Against 10 measured activation energies of H₂'s reaction with dangling bonds and of the H's loss, with zero-point terms, HSE06 was 0.35 eV off on average (16% of their size). That missed our marks, but beat predicting no change between like cases. The others' mean misses were: HISS 0.36 eV (17%), r²SCAN 0.39 eV (18%). At the Si and Ge of a channel, its barriers counted from H₂ in the gas were on average 0.33 eV too low (21%), and its energies to free an H atom 0.48 eV too high (18%). Some of the measured barriers count from H₂ dissolved in the oxide, which could move that first error by 0.1 eV (6%) either way. Those are all in Si, SiGe, SiC or SiO₂, and no other material's, passivant's or step's energy was checked."], "members": [{"member": "H₂", "note": "The step is Zr–O + H₂ → Zr–H + H–O.", "HSE06": 2.16, "HISS": 2.25, "r²SCAN": 2.25, "r²SCAN+rVV10": 2.23, "RPBE": 2.26}, {"member": "H₂O", "note": "The step is Zr–O + H₂O → Zr–OH + H–O. In HSE06 and r²SCAN the step between the relaxed ends differs from its name, as O44–Si136 also forms. In HSE06 and r²SCAN the program warned that an end may lie above its minimum, which would make the barrier from it too low. In HSE06 and r²SCAN an atom over 5 Å away moves by over 0.4 Å between the ends, so the energies may include a change in the stack itself. In HSE06 the path passes a well of at least 0.28 eV, so it is more than one step, and only one of its tops was climbed. In HSE06 the path dips at least 0.28 eV under its end on that side of the top, so the barrier from that dip is higher. In r²SCAN the path passes a well of at least 0.27 eV, so it is more than one step, and only one of its tops was climbed. In r²SCAN the path dips at least 0.27 eV under its end on that side of the top, so the barrier from that dip is higher. The two paths differ in whether Zr11–O65, Zr28–O89, Zr19–O226, Zr39–O105, Zr3–O226, Zr6–O180 and Zr36–O179 change, so some of the functionals' spread may come from that.", "HSE06": 1.93, "HISS": 2.1, "r²SCAN": 1.75, "r²SCAN+rVV10": 1.78, "RPBE": 1.5}], "agreement": {"margin": 0.05, "all methods": {"on_each_member's_sign": {"agree": 2, "disagree": 0}, "on_each_pair's_order": {"agree": 1, "disagree": 0}}, "HISS against HSE06": {"on_each_member's_sign": {"agree": 2, "disagree": 0}, "on_each_pair's_order": {"agree": 1, "disagree": 0}, "mean_difference": 0.13, "mean_absolute_difference_as_percent_of_the_mean_size": 6.4, "mean_absolute_difference_in_changes_between_members_as_percent_of_their_mean_size": 34.8}, "r²SCAN against HSE06": {"on_each_member's_sign": {"agree": 2, "disagree": 0}, "on_each_pair's_order": {"agree": 1, "disagree": 0}, "mean_difference": -0.045, "mean_absolute_difference_as_percent_of_the_mean_size": 6.6, "mean_absolute_difference_in_changes_between_members_as_percent_of_their_mean_size": 117.4}, "r²SCAN+rVV10 against HSE06": {"on_each_member's_sign": {"agree": 2, "disagree": 0}, "on_each_pair's_order": {"agree": 1, "disagree": 0}, "mean_difference": -0.04, "mean_absolute_difference_as_percent_of_the_mean_size": 5.4, "mean_absolute_difference_in_changes_between_members_as_percent_of_their_mean_size": 95.7}, "RPBE against HSE06": {"on_each_member's_sign": {"agree": 2, "disagree": 0}, "on_each_pair's_order": {"agree": 1, "disagree": 0}, "mean_difference": -0.165, "mean_absolute_difference_as_percent_of_the_mean_size": 13.0, "mean_absolute_difference_in_changes_between_members_as_percent_of_their_mean_size": 230.4}}}, {"quantity": "the reverse barrier, in eV", "methods_and_checks": ["Plane-wave PAW DFT, with waves that fade out about a cutoff of 510 eV and end at 561, the one k-point (¼, ¼, ¼) and 0.01 eV of Gaussian smearing. A learned potential proposed each route, and r²SCAN and HSE06 each relaxed its ends and its elastic band, unless a member's note says otherwise. The other hybrids are single points on HSE06's path, and the other functionals on r²SCAN's. Each member has its own lowest route, so the partner atoms can differ, as well as what the series changes. A route has a start and an end. Each is this route's own local minimum, with the reactants or the products side by side, and their lowest form can lie well under it. Against 10 measured activation energies of H₂'s reaction with dangling bonds and of the H's loss, with zero-point terms, HSE06 was 0.35 eV off on average (16% of their size). That missed our marks, but beat predicting no change between like cases. The others' mean misses were: HISS 0.36 eV (17%), r²SCAN 0.39 eV (18%). At the Si and Ge of a channel, its barriers counted from H₂ in the gas were on average 0.33 eV too low (21%), and its energies to free an H atom 0.48 eV too high (18%). Some of the measured barriers count from H₂ dissolved in the oxide, which could move that first error by 0.1 eV (6%) either way. Those are all in Si, SiGe, SiC or SiO₂, and no other material's, passivant's or step's energy was checked."], "members": [{"member": "H₂", "note": "The step is Zr–O + H₂ → Zr–H + H–O.", "HSE06": 0.34, "HISS": 0.37, "r²SCAN": 0.33, "r²SCAN+rVV10": 0.32, "RPBE": 0.33}, {"member": "H₂O", "note": "The step is Zr–O + H₂O → Zr–OH + H–O. In HSE06 and r²SCAN the step between the relaxed ends differs from its name, as O44–Si136 also forms. In HSE06 and r²SCAN the program warned that an end may lie above its minimum, which would make the barrier from it too low. In HSE06 and r²SCAN an atom over 5 Å away moves by over 0.4 Å between the ends, so the energies may include a change in the stack itself. In HSE06 the path passes a well of at least 0.28 eV, so it is more than one step, and only one of its tops was climbed. In HSE06 the path dips at least 0.28 eV under its end on that side of the top, so the barrier from that dip is higher. In r²SCAN the path passes a well of at least 0.27 eV, so it is more than one step, and only one of its tops was climbed. In r²SCAN the path dips at least 0.27 eV under its end on that side of the top, so the barrier from that dip is higher. The two paths differ in whether Zr11–O65, Zr28–O89, Zr19–O226, Zr39–O105, Zr3–O226, Zr6–O180 and Zr36–O179 change, so some of the functionals' spread may come from that.", "HSE06": 0.52, "HISS": 0.55, "r²SCAN": 0.49, "r²SCAN+rVV10": 0.5, "RPBE": 0.48}], "agreement": {"margin": 0.05, "all methods": {"on_each_member's_sign": {"agree": 2, "disagree": 0}, "on_each_pair's_order": {"agree": 1, "disagree": 0}}, "HISS against HSE06": {"on_each_member's_sign": {"agree": 2, "disagree": 0}, "on_each_pair's_order": {"agree": 1, "disagree": 0}, "mean_difference": 0.03, "mean_absolute_difference_as_percent_of_the_mean_size": 7.0, "mean_absolute_difference_in_changes_between_members_as_percent_of_their_mean_size": 0.0}, "r²SCAN against HSE06": {"on_each_member's_sign": {"agree": 2, "disagree": 0}, "on_each_pair's_order": {"agree": 1, "disagree": 0}, "mean_difference": -0.02, "mean_absolute_difference_as_percent_of_the_mean_size": 4.7, "mean_absolute_difference_in_changes_between_members_as_percent_of_their_mean_size": 11.1}, "r²SCAN+rVV10 against HSE06": {"on_each_member's_sign": {"agree": 2, "disagree": 0}, "on_each_pair's_order": {"agree": 1, "disagree": 0}, "mean_difference": -0.02, "mean_absolute_difference_as_percent_of_the_mean_size": 4.7, "mean_absolute_difference_in_changes_between_members_as_percent_of_their_mean_size": 0.0}, "RPBE against HSE06": {"on_each_member's_sign": {"agree": 2, "disagree": 0}, "on_each_pair's_order": {"agree": 1, "disagree": 0}, "mean_difference": -0.025, "mean_absolute_difference_as_percent_of_the_mean_size": 5.8, "mean_absolute_difference_in_changes_between_members_as_percent_of_their_mean_size": 16.7}}}, {"quantity": "the reaction energy, in eV", "methods_and_checks": ["Plane-wave PAW DFT, with waves that fade out about a cutoff of 510 eV and end at 561, the one k-point (¼, ¼, ¼) and 0.01 eV of Gaussian smearing. A learned potential proposed each route, and r²SCAN and HSE06 each relaxed its ends and its elastic band, unless a member's note says otherwise. The other hybrids are single points on HSE06's path, and the other functionals on r²SCAN's. Each member has its own lowest route, so the partner atoms can differ, as well as what the series changes. A route has a start and an end. Each is this route's own local minimum, with the reactants or the products side by side, and their lowest form can lie well under it. Against 10 measured activation energies of H₂'s reaction with dangling bonds and of the H's loss, with zero-point terms, HSE06 was 0.35 eV off on average (16% of their size). That missed our marks, but beat predicting no change between like cases. The others' mean misses were: HISS 0.36 eV (17%), r²SCAN 0.39 eV (18%). At the Si and Ge of a channel, its barriers counted from H₂ in the gas were on average 0.33 eV too low (21%), and its energies to free an H atom 0.48 eV too high (18%). Some of the measured barriers count from H₂ dissolved in the oxide, which could move that first error by 0.1 eV (6%) either way. Those are all in Si, SiGe, SiC or SiO₂, and no other material's, passivant's or step's energy was checked."], "members": [{"member": "H₂", "note": "The step is Zr–O + H₂ → Zr–H + H–O.", "HSE06": 1.83, "HISS": 1.88, "r²SCAN": 1.92, "r²SCAN+rVV10": 1.91, "RPBE": 1.93}, {"member": "H₂O", "note": "The step is Zr–O + H₂O → Zr–OH + H–O. In HSE06 and r²SCAN the step between the relaxed ends differs from its name, as O44–Si136 also forms. In HSE06 and r²SCAN the program warned that an end may lie above its minimum, which would make the barrier from it too low. In HSE06 and r²SCAN an atom over 5 Å away moves by over 0.4 Å between the ends, so the energies may include a change in the stack itself. In HSE06 the path passes a well of at least 0.28 eV, so it is more than one step, and only one of its tops was climbed. In HSE06 the path dips at least 0.28 eV under its end on that side of the top, so the barrier from that dip is higher. In r²SCAN the path passes a well of at least 0.27 eV, so it is more than one step, and only one of its tops was climbed. In r²SCAN the path dips at least 0.27 eV under its end on that side of the top, so the barrier from that dip is higher. The two paths differ in whether Zr11–O65, Zr28–O89, Zr19–O226, Zr39–O105, Zr3–O226, Zr6–O180 and Zr36–O179 change, so some of the functionals' spread may come from that.", "HSE06": 1.41, "HISS": 1.55, "r²SCAN": 1.26, "r²SCAN+rVV10": 1.27, "RPBE": 1.02}], "agreement": {"margin": 0.05, "all methods": {"on_each_member's_sign": {"agree": 2, "disagree": 0}, "on_each_pair's_order": {"agree": 1, "disagree": 0}}, "HISS against HSE06": {"on_each_member's_sign": {"agree": 2, "disagree": 0}, "on_each_pair's_order": {"agree": 1, "disagree": 0}, "mean_difference": 0.095, "mean_absolute_difference_as_percent_of_the_mean_size": 5.9, "mean_absolute_difference_in_changes_between_members_as_percent_of_their_mean_size": 21.4}, "r²SCAN against HSE06": {"on_each_member's_sign": {"agree": 2, "disagree": 0}, "on_each_pair's_order": {"agree": 1, "disagree": 0}, "mean_difference": -0.03, "mean_absolute_difference_as_percent_of_the_mean_size": 7.4, "mean_absolute_difference_in_changes_between_members_as_percent_of_their_mean_size": 57.1}, "r²SCAN+rVV10 against HSE06": {"on_each_member's_sign": {"agree": 2, "disagree": 0}, "on_each_pair's_order": {"agree": 1, "disagree": 0}, "mean_difference": -0.03, "mean_absolute_difference_as_percent_of_the_mean_size": 6.8, "mean_absolute_difference_in_changes_between_members_as_percent_of_their_mean_size": 52.4}, "RPBE against HSE06": {"on_each_member's_sign": {"agree": 2, "disagree": 0}, "on_each_pair's_order": {"agree": 1, "disagree": 0}, "mean_difference": -0.145, "mean_absolute_difference_as_percent_of_the_mean_size": 15.1, "mean_absolute_difference_in_changes_between_members_as_percent_of_their_mean_size": 116.7}}}, {"quantity": "the top's height over the separated reactants, with the site neutral, any molecule in the gas and any carrier at the band edge of amorphous ZrO₂, in eV", "methods_and_checks": ["Plane-wave PAW DFT, with waves that fade out about a cutoff of 510 eV and end at 561, the one k-point (¼, ¼, ¼) and 0.01 eV of Gaussian smearing. A learned potential proposed each route, and r²SCAN and HSE06 each relaxed its ends and its elastic band, unless a member's note says otherwise. The other hybrids are single points on HSE06's path, and the other functionals on r²SCAN's. Each member has its own lowest route, so the partner atoms can differ, as well as what the series changes. A route has a start and an end. Each is this route's own local minimum, with the reactants or the products side by side, and their lowest form can lie well under it. Against 10 measured activation energies of H₂'s reaction with dangling bonds and of the H's loss, with zero-point terms, HSE06 was 0.35 eV off on average (16% of their size). That missed our marks, but beat predicting no change between like cases. The others' mean misses were: HISS 0.36 eV (17%), r²SCAN 0.39 eV (18%). At the Si and Ge of a channel, its barriers counted from H₂ in the gas were on average 0.33 eV too low (21%), and its energies to free an H atom 0.48 eV too high (18%). Some of the measured barriers count from H₂ dissolved in the oxide, which could move that first error by 0.1 eV (6%) either way. Those are all in Si, SiGe, SiC or SiO₂, and no other material's, passivant's or step's energy was checked."], "members": [{"member": "H₂", "note": "The step is Zr–O + H₂ → Zr–H + H–O.", "HSE06": 2.25, "HISS": 2.31, "r²SCAN": 2.24, "r²SCAN+rVV10": 2.11, "RPBE": 2.54}, {"member": "H₂O", "note": "The step is Zr–O + H₂O → Zr–OH + H–O. In HSE06 and r²SCAN the step between the relaxed ends differs from its name, as O44–Si136 also forms. In HSE06 and r²SCAN the program warned that an end may lie above its minimum, which would make the barrier from it too low. In HSE06 and r²SCAN an atom over 5 Å away moves by over 0.4 Å between the ends, so the energies may include a change in the stack itself. In HSE06 the path passes a well of at least 0.28 eV, so it is more than one step, and only one of its tops was climbed. In HSE06 the path dips at least 0.28 eV under its end on that side of the top, so the barrier from that dip is higher. In r²SCAN the path passes a well of at least 0.27 eV, so it is more than one step, and only one of its tops was climbed. In r²SCAN the path dips at least 0.27 eV under its end on that side of the top, so the barrier from that dip is higher. The two paths differ in whether Zr11–O65, Zr28–O89, Zr19–O226, Zr39–O105, Zr3–O226, Zr6–O180 and Zr36–O179 change, so some of the functionals' spread may come from that.", "HSE06": 1.61, "HISS": 1.7, "r²SCAN": 1.16, "r²SCAN+rVV10": 0.93, "RPBE": 1.76}], "agreement": {"margin": 0.05, "all methods": {"on_each_member's_sign": {"agree": 2, "disagree": 0}, "on_each_pair's_order": {"agree": 1, "disagree": 0}}, "HISS against HSE06": {"on_each_member's_sign": {"agree": 2, "disagree": 0}, "on_each_pair's_order": {"agree": 1, "disagree": 0}, "mean_difference": 0.075, "mean_absolute_difference_as_percent_of_the_mean_size": 3.9, "mean_absolute_difference_in_changes_between_members_as_percent_of_their_mean_size": 4.7}, "r²SCAN against HSE06": {"on_each_member's_sign": {"agree": 2, "disagree": 0}, "on_each_pair's_order": {"agree": 1, "disagree": 0}, "mean_difference": -0.23, "mean_absolute_difference_as_percent_of_the_mean_size": 11.9, "mean_absolute_difference_in_changes_between_members_as_percent_of_their_mean_size": 68.8}, "r²SCAN+rVV10 against HSE06": {"on_each_member's_sign": {"agree": 2, "disagree": 0}, "on_each_pair's_order": {"agree": 1, "disagree": 0}, "mean_difference": -0.41, "mean_absolute_difference_as_percent_of_the_mean_size": 21.2, "mean_absolute_difference_in_changes_between_members_as_percent_of_their_mean_size": 84.4}, "RPBE against HSE06": {"on_each_member's_sign": {"agree": 2, "disagree": 0}, "on_each_pair's_order": {"agree": 1, "disagree": 0}, "mean_difference": 0.22, "mean_absolute_difference_as_percent_of_the_mean_size": 11.4, "mean_absolute_difference_in_changes_between_members_as_percent_of_their_mean_size": 21.9}}}]}